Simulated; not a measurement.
{"material": "Cu(111) on YTaO₄(010) (M′-fergusonite structure)", "family": "metal films on oxides and halides", "design": {"metal": "Cu(111)", "substrate": "YTaO4(010)"}, "interface": "Cu(111) on YTaO₄(010) (M′-fergusonite structure)", "metal_structure": "fcc", "model": "A clean film on a clean face, at 0 K. It is strained to a common cell with at least six of its atoms to a layer, and never to a smaller one or a multiple of that, even where the two lattices match, so it usually meets the face at many different sites. The work of adhesion is the work to part them, or twice the metal's surface energy if that is less. The contact angle follows from it by the Young–Dupré equation.", "method": "r²SCAN+rVV10 with PAW at 450 eV, in the DFT code. The learned potential PET-MAD searched for the face's reconstruction and the film's placing, and DFT relaxed the lowest that it found, with the ceramic's lower half held and the film's outer layers rigid. There is no dipole correction. Each material's crystal and surface energy, and an insulator's band edges, were calculated once beforehand, and aren't among this design's timed runs.", "check_against_measurements": {"summary": "The work of adhesion was compared with published wetting, mostly read at second hand (Harding 1970, Ogino 1973, Li 1992, Gladkikh 2015, and others). Nearly all is of liquid drops, whose works were divided by 0.78, the median ratio of the liquids' measured tensions to the calculated surface energies. On 46 pairs, changes were 0.73 J/m² off, against 0.84 for predicting none, but changes of substrate alone were no better than predicting none, and Fe, Co and Ni on silica came out about 1 J/m² too low. So the least change is supported only for a change of metal. A single contact angle, fitted to all pairs, does better, at 0.60. Pairs that reacted in the laboratory were left out, though some are allowed here, such as Ti on MgO. The angle was not scored, and the height and the barrier are unchecked. Three pairs that were found later, on Y₂O₃ and BaTiO₃, were missed by 0.4 to 0.6 J/m², and leave those figures nearly as they are. Only 16 of the listed crystals were compared, so the rest are unchecked, as are films of Sb, Bi and compounds.", "properties": {"work of adhesion": {"bar": "missed, with an error in a change of 0.73 J/m² where at most 0.45 was allowed, and 73% of signs right where 80% were needed", "least_change_taken_as_resolved": "0.8 J/m²"}}, "failed": {"a work of adhesion's change between two substrates": "an error in a change of 0.68 J/m², against a bar of 0.45 and 0.60 for predicting no change"}}, "warnings": ["There is no Hubbard U, and no spin unless the metal is a magnet, so electrons that pass to the oxide's cations are poorly described."], "work_of_adhesion_J_per_m2": 0.68, "work_to_part_J_per_m2": 0.68, "work_to_part_before_sides_relax_J_per_m2": 0.83, "work_to_part_by_PET_MAD_J_per_m2": 0.45, "contact_angle_degrees": 129, "metal_surface_energy_J_per_m2": 1.85, "ceramic_surface_energy_mean_of_both_faces_J_per_m2": 1.03, "first_layer_above_highest_ceramic_atom_angstrom": 2.17, "first_layer_to_nearest_ceramic_atom": {"Cu–O": {"least_angstrom": 2.13, "mean_angstrom": 2.66}, "Cu–Y": {"least_angstrom": 3.04, "mean_angstrom": 3.59}, "Cu–Ta": {"least_angstrom": 3.49, "mean_angstrom": 3.99}}, "in_the_top_angstrom_of_a_cell_of_the_bare_face": "2 O and 1 Y", "area_angstrom2": 53.7, "film_principal_strains": [0.0136, -0.0358], "angle_as_laid_between_film_shortest_in_plane_bond_and_face_shortest_repeat_degrees": 0.0, "k_mesh": [5, 3, 1], "electron_barrier_with_HSE06_edges_eV": 1.2, "ceramic_HSE06_gap_on_its_mesh_eV": 5.75, "barrier_range_over_the_middle_atoms_eV": 0.2, "barrier_definition": "The bulk's HSE06 conduction edge, lined up on the electrostatic potential at the slab's middle atoms, less the slab's r²SCAN+rVV10 Fermi level. The range is the span of those atoms' line-ups. That span is between single sites of a thin, relaxed slab, and isn't the mean's error. In 173 test designs the innermost atoms alone moved the mean by at most about 0.25 eV.", "bulk_HSE06_and_r2SCAN_edges_seconds_on_16_CPUs": 59, "crystals": ["YTaO₄ is indexed in P2/c, with a = 5.103 Å, b = 5.430 Å, c = 5.291 Å, β = 96.4°, as DFT relaxed it. It started from the Crystallography Open Database's entry 1535553, which PET-MAD relaxed first."], "structure_relaxed_by_PET_MAD": {"cell_angstrom": [[-0.572, 5.071, 0.0], [-10.582, 0.0, 0.0], [0.0, 0.0, 29.373]], "elements": ["O", "O", "O", "O", "Y", "Y", "Ta", "Ta", "O", "O", "O", "O", "O", "O", "O", "O", "Ta", "Ta", "Y", "Y", "O", "O", "O", "O", "O", "O", "O", "O", "Y", "Y", "Ta", "Ta", "O", "O", "O", "O", "O", "O", "O", "O", "Ta", "Ta", "Y", "Y", "O", "O", "O", "O", "Cu", "Cu", "Cu", "Cu", "Cu", "Cu", "Cu", "Cu", "Cu", "Cu", "Cu", "Cu", "Cu", "Cu", "Cu", "Cu", "Cu", "Cu", "Cu", "Cu", "Cu", "Cu", "Cu", "Cu", "Cu", "Cu", "Cu", "Cu", "Cu", "Cu", "Cu", "Cu", "Cu", "Cu", "Cu", "Cu", "Cu", "Cu", "Cu", "Cu"], "positions_angstrom": [[-2.578, 1.443, 5.5], [-7.869, 1.443, 5.5], [-0.64, 3.627, 5.5], [-5.931, 3.627, 5.5], [-4.54, 5.07, 6.436], [-9.831, 5.07, 6.436], [-1.609, 2.535, 6.614], [-6.9, 2.535, 6.614], [-0.216, 1.318, 7.355], [-5.508, 1.318, 7.355], [-3.001, 3.753, 7.354], [-8.292, 3.753, 7.354], [-5.664, 3.702, 8.155], [-10.955, 3.702, 8.155], [-2.845, 1.368, 8.156], [-8.136, 1.368, 8.156], [-4.254, 2.535, 8.85], [-9.545, 2.535, 8.85], [-1.894, 5.07, 9.198], [-7.186, 5.07, 9.198], [-3.592, 3.793, 10.042], [-8.883, 3.793, 10.042], [-4.917, 1.277, 10.042], [-10.208, 1.277, 10.042], [-2.277, 1.269, 10.979], [-7.572, 1.273, 11.032], [-0.945, 3.801, 10.984], [-6.23, 3.792, 11.036], [-4.534, 5.072, 11.762], [-9.837, 5.064, 11.764], [-1.61, 2.532, 12.143], [-6.901, 2.531, 12.201], [-0.177, 1.394, 12.872], [-5.484, 1.355, 12.912], [-3.046, 3.667, 12.878], [-8.32, 3.702, 12.914], [-5.657, 3.729, 13.743], [-10.951, 3.795, 13.631], [-2.85, 1.265, 13.624], [-8.148, 1.323, 13.735], [-4.227, 2.503, 14.318], [-9.575, 2.553, 14.316], [-1.899, 5.065, 14.654], [-7.188, 5.064, 14.71], [-3.186, 3.462, 15.536], [-8.729, 3.658, 15.552], [-5.049, 1.371, 15.546], [-10.608, 1.581, 15.529], [-2.978, 5.524, 17.749], [-2.71, 3.006, 17.554], [-4.663, 1.418, 17.593], [-4.963, 3.988, 17.745], [-6.88, 2.461, 17.746], [-8.779, 0.943, 17.736], [-7.158, 5.005, 17.816], [-9.081, 3.521, 17.599], [-0.452, 1.93, 17.566], [-0.752, 4.486, 17.752], [-1.516, 5.708, 19.758], [-1.255, 3.124, 19.7], [-3.202, 1.659, 19.697], [-3.457, 4.16, 19.752], [-5.411, 2.638, 19.75], [-7.372, 1.135, 19.8], [-5.68, 5.198, 19.777], [-7.657, 3.651, 19.787], [-9.608, 2.164, 19.703], [-9.873, 4.661, 19.749], [0.512, 0.807, 21.817], [0.227, 3.343, 21.817], [-1.718, 1.822, 21.817], [-2.004, 4.357, 21.817], [-3.949, 2.836, 21.817], [-5.894, 1.314, 21.817], [-4.235, 5.371, 21.817], [-6.18, 3.85, 21.817], [-8.125, 2.329, 21.817], [-8.411, 4.864, 21.817], [-2.843, 5.54, 23.873], [-2.557, 3.005, 23.873], [-4.502, 1.484, 23.873], [-4.788, 4.019, 23.873], [-6.733, 2.498, 23.873], [-8.678, 0.976, 23.873], [-7.019, 5.033, 23.873], [-8.964, 3.512, 23.873], [-0.326, 1.99, 23.873], [-0.612, 4.526, 23.873]]}, "structure_relaxed_by_DFT": {"cell_angstrom": [[-0.572, 5.071, 0.0], [-10.582, 0.0, 0.0], [0.0, 0.0, 29.373]], "elements": ["O", "O", "O", "O", "Y", "Y", "Ta", "Ta", "O", "O", "O", "O", "O", "O", "O", "O", "Ta", "Ta", "Y", "Y", "O", "O", "O", "O", "O", "O", "O", "O", "Y", "Y", "Ta", "Ta", "O", "O", "O", "O", "O", "O", "O", "O", "Ta", "Ta", "Y", "Y", "O", "O", "O", "O", "Cu", "Cu", "Cu", "Cu", "Cu", "Cu", "Cu", "Cu", "Cu", "Cu", "Cu", "Cu", "Cu", "Cu", "Cu", "Cu", "Cu", "Cu", "Cu", "Cu", "Cu", "Cu", "Cu", "Cu", "Cu", "Cu", "Cu", "Cu", "Cu", "Cu", "Cu", "Cu", "Cu", "Cu", "Cu", "Cu", "Cu", "Cu", "Cu", "Cu"], "positions_angstrom": [[-2.578, 1.443, 5.5], [-7.869, 1.443, 5.5], [-0.64, 3.627, 5.5], [-5.931, 3.627, 5.5], [-4.54, 5.07, 6.436], [-9.831, 5.07, 6.436], [-1.609, 2.535, 6.614], [-6.9, 2.535, 6.614], [-0.216, 1.318, 7.355], [-5.508, 1.318, 7.355], [-3.001, 3.753, 7.354], [-8.292, 3.753, 7.354], [-5.664, 3.702, 8.155], [-10.955, 3.702, 8.155], [-2.845, 1.368, 8.156], [-8.136, 1.368, 8.156], [-4.254, 2.535, 8.85], [-9.545, 2.535, 8.85], [-1.894, 5.07, 9.198], [-7.186, 5.07, 9.198], [-3.592, 3.793, 10.042], [-8.883, 3.793, 10.042], [-4.917, 1.277, 10.042], [-10.208, 1.277, 10.042], [-2.278, 1.27, 10.957], [-7.568, 1.273, 10.99], [-0.938, 3.798, 10.958], [-6.228, 3.794, 10.992], [-4.535, 5.069, 11.787], [-9.831, 5.066, 11.786], [-1.606, 2.532, 12.143], [-6.896, 2.532, 12.181], [-0.159, 1.398, 12.827], [-5.458, 1.375, 12.852], [-3.052, 3.666, 12.831], [-8.336, 3.686, 12.852], [-5.675, 3.739, 13.688], [-10.975, 3.779, 13.614], [-2.818, 1.282, 13.612], [-8.118, 1.319, 13.684], [-4.228, 2.512, 14.292], [-9.562, 2.547, 14.289], [-1.892, 5.065, 14.691], [-7.182, 5.066, 14.728], [-3.237, 3.508, 15.501], [-8.725, 3.66, 15.499], [-5.056, 1.387, 15.497], [-10.545, 1.539, 15.494], [-2.956, 5.522, 17.733], [-2.683, 3.002, 17.57], [-4.635, 1.425, 17.6], [-4.939, 3.994, 17.729], [-6.859, 2.466, 17.711], [-8.763, 0.948, 17.718], [-7.139, 5.007, 17.771], [-9.07, 3.52, 17.599], [-0.444, 1.938, 17.568], [-0.736, 4.493, 17.736], [-1.51, 5.714, 19.745], [-1.244, 3.138, 19.697], [-3.194, 1.66, 19.69], [-3.457, 4.168, 19.737], [-5.406, 2.646, 19.73], [-7.36, 1.141, 19.767], [-5.681, 5.204, 19.754], [-7.648, 3.661, 19.757], [-9.595, 2.166, 19.686], [-9.867, 4.673, 19.732], [0.489, 0.812, 21.787], [0.204, 3.347, 21.787], [-1.742, 1.826, 21.787], [-2.027, 4.361, 21.787], [-3.972, 2.84, 21.787], [-5.917, 1.319, 21.787], [-4.258, 5.375, 21.787], [-6.203, 3.854, 21.787], [-8.148, 2.333, 21.787], [-8.434, 4.868, 21.787], [-2.866, 5.544, 23.843], [-2.58, 3.009, 23.843], [-4.525, 1.488, 23.843], [-4.811, 4.023, 23.843], [-6.756, 2.502, 23.843], [-8.701, 0.981, 23.843], [-7.042, 5.037, 23.843], [-8.987, 3.516, 23.843], [-0.35, 1.995, 23.843], [-0.635, 4.53, 23.843]]}, "run_times": ["search of a film's placings with PET-MAD (88 atoms): 91 s on 16 vCPUs (AMD EPYC).", "r²SCAN+rVV10 relaxation of a slab, 5 runs (40 to 88 atoms): 49 to 360 s each on 16 vCPUs (AMD EPYC, Intel Xeon).", "r²SCAN+rVV10 levels of a slab (88 atoms): 82 s on 16 vCPUs (AMD EPYC)."]}